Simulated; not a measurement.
{"formula": "Sc3Co2Sn3", "space_group": "Cmcm", "property": "altermagnetism and spin splitting", "method": {"name": "r²SCAN", "program": "dft", "known_error": "Its classing of a given order agreed with a second analysis for all 137 antiferromagnets in our tests, so it is as sure as the calculated order and structure."}, "notes": ["The values leave out spin–orbit coupling.", "The remaining notes are on the crystal's structure and ground state.", "r²SCAN puts the magnetic metals Cr, Fe and Co too low in energy beside many of their compounds, so one that has been made can seem unstable, most of all where that element is among its competing phases.", "r²SCAN can give a metal moments that are too large, or that the real one lacks, and can choose the wrong order."], "structure": {"cell": {"a": 4.343, "b": 10.328, "c": 13.887}, "sites": [["Sc", "4c", 0, 0.1584, 0.25], ["Sc", "8f", 0, 0.4341, 0.1124], ["Co", "8f", 0, 0.3035, 0.6167], ["Sn", "4c", 0, 0.8653, 0.25], ["Sn", "8f", 0, 0.1373, 0.0356]], "relaxed_in": "r²SCAN", "starting_structure": "a guess, made by putting other elements into a known structure and scaling its cell"}, "values": {"is_altermagnet": false, "largest_spin_moment_within_a_sphere_μB": 1.14}, "ground_state": {"method": "r²SCAN", "program": "dft", "energy_above_hull_meV_per_atom": 64, "magnetic_order": "antiferromagnetic"}, "notes_on_the_results": {"notes": ["In the calculated order, spins are parallel out to 3.70 Å, and opposed in all of the Co–Co pairs at 4.05 Å and in none at 4.34 Å. The real crystal's pattern can be another.", "It isn't an altermagnet, since a translation takes one spin's atoms to the other's, which makes the two spins' bands the same at every k-point. None of the orders that were searched is one."]}}